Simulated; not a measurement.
{"what": "Modifying a surface, as before an etch: O replaced by 2 Cl, on bare tetragonal SrTiO₃(001), TiO₂-ended", "coverage": "3 exchanges in the cell, which is 2.5 per nm², or 3/4 for each (1×1) cell of the unreconstructed face (a tetragonal cell, with twice the cubic one's area)", "series": "The coverage changes, through 1, 3, 6 and 9 in the cell.", "method": "Plane-wave PAW DFT in our DFT code, with a smooth cutoff centred on 570 eV, a Γ-centred 2×2 mesh, a dipole correction, and Gaussian smearing of 0.02 eV, extrapolated to zero. Slabs and gases were relaxed in r²SCAN+rVV10. RPBE, rev-vdW-DF2 and HSE06 are single points on the r²SCAN+rVV10 structures and lattice, and of those only rev-vdW-DF2 has dispersion. The cell keeps the untreated lattice, so a modified layer can be strained. Energies have no zero-point, thermal or spin–orbit terms, and none is a barrier. Each slab's energy had a search for lower electronic states, spin-polarised ones included (a lighter one in HSE06). Each gas is the lowest of a few shapes, in each functional's own lowest spin, which needn't be the measured ground state.", "starting_surface": "Sr₁₆Ti₂₄O₆₄, over 121.1 Å². The slab was cut from the bulk crystal, with 5 planes, of which the lowest 2 are held. Its back is bare and relaxed. This slab is the plain cut of the crystal's low-temperature form, and leaves out any reconstruction of the real face.", "search": "Basin hopping with short anneals, on the learned potentials PET-MAD-XS and PET-MAD-S (1.6), which have no spin, tried 6,050 structures, with the added atoms on the surface, in its bonds and beneath it. From the lowest, 200 more were tried on another learned potential. The lowest structures at a lower coverage (repeated at other sites) and with other added elements were also tried here, first on a learned potential. The surface's own atoms could move, but none was added or lost beyond the exchange, which fixes only the net composition. A structure didn't count if a molecule had come off, if two like added atoms had bonded, if one lay among the held atoms, or if it stood over 6 Å above the starting top. DFT calculated 19 of them and relaxed 16, with PET-MAD-S choosing the optimiser's steps. The lowest in this cell needn't be the real surface's form, nor one that it can reach.", "known_errors": "This surface's values haven't been checked against measurements. On elemental metals, r²SCAN+rVV10 overbound 14 measured adatoms by a mean 12% of their bonds (0.41 eV), and RPBE erred by 5%. Against nine measured enthalpies of reactions among main-group gases, the bare electronic energies were off by a mean 2% (0.16 eV) in r²SCAN+rVV10, 8% in RPBE, 5% in rev-vdW-DF2 and 2% in HSE06. Against four of tungsten's fluorides, which also lack spin–orbit coupling, r²SCAN+rVV10 overbound by a mean 7% (0.9 eV). Removal energies haven't been checked against measurements, and aren't etch rates. They can jump by several eV between coverages, with how well the hole heals. Of about 1,600 whose remaining atoms another calculation also reached, a fifth were over 10% lower with the rest in its lowest known form. RPBE's removal energies can be far below the others'. In one test each on Si, TiN and HfO₂, relaxing the slabs in RPBE at its own volume raised them by 1, 5 and 19% (up to 0.65 eV), which closed under a fifth of that difference. A second search, twice as hard and from another seed, ended over 0.05 eV a cell above or below the first in 3 of 78 plain overlayers, and in 33 of 76 rebuilt layers. Those 33 differed by a median 3% of the mean reaction energy (0.04 eV), and four by over 10%. On the same structures and one k-point, VASP differed from our DFT code by a mean 0.7% in both 173 reaction energies (0.01 eV) and 100 removal energies (0.03 eV).", "lowest_structure_in_r²SCAN+rVV10": "The added atoms lie on the surface, and break none of its back bonds.", "reaction_energies_eV (negative is downhill)": [{"reaction": "O(surface) + 2 HCl(g) → 2 Cl(surface) + H₂O(g)", "mean_from_the_starting_surface": {"r²SCAN+rVV10": -1.91, "RPBE": -1.27, "rev-vdW-DF2": -1.71, "HSE06": -1.7}, "methods_on_its_sign": "they agree", "mean_from_1_to_3_in_the_cell": {"r²SCAN+rVV10": -1.81, "RPBE": -1.14, "rev-vdW-DF2": -1.62, "HSE06": -1.58}}, {"reaction": "O(surface) + Cl₂(g) → 2 Cl(surface) + 1/2 O₂(g)", "mean_from_the_starting_surface": {"r²SCAN+rVV10": -1.34, "RPBE": -0.72, "rev-vdW-DF2": -1.01, "HSE06": -1.04}, "methods_on_its_sign": "they agree"}], "taking_off_an_atom": {"about": "The energy to take one atom of the surface into the gas, alone or with ligands from within 5 Å. PET-MAD-S ranked up to 12 unlike atoms that have enough within that reach, mostly with only their own and the nearest others, and DFT relaxed what the easiest of those left behind. That had no further search, so each value is an upper bound on its reaction's energy in this cell. A lone atom was taken from a modified site. Bonds and moves are net changes, since a like atom can drop into the hole. Only these products were tried.", "from_this_surface": [{"leaves_as": "SrCl₂(g)", "its_unpaired_electrons_in_r²SCAN+rVV10": 0, "energy_eV": {"r²SCAN+rVV10": 6.68, "RPBE": 3.56, "rev-vdW-DF2": 6.0, "HSE06": 5.27}, "methods_on_the_sign": "they agree", "bonds_cut": {"Sr–O": 8, "Ti–Cl": 4}, "net_bonds_gained_by_the_rest": {"Sr–O": -2}, "its_ligands": "It had none of its 2 ligands, and took 2 from other atoms.", "atoms_tried": 1, "largest_move_of_the_rest_Å": 0.59}, {"leaves_as": "TiCl₄(g)", "its_unpaired_electrons_in_r²SCAN+rVV10": 0, "energy_eV": {"r²SCAN+rVV10": 5.48, "RPBE": 2.42, "rev-vdW-DF2": 4.79, "HSE06": 4.07}, "methods_on_the_sign": "they agree", "bonds_cut": {"Ti–O": 4, "Ti–Cl": 5}, "net_bonds_gained_by_the_rest": {"Ti–O": 1, "Sr–O": -1, "Ti–Cl": -1}, "its_ligands": "It had 1 of its 4 ligands, and took 3 from other atoms.", "atoms_tried": 6, "largest_move_of_the_rest_Å": 2.59}]}, "the_modified_layer": {"about": "All in r²SCAN+rVV10, as means over each group. For the surface's own atoms, two numbers are the values before and after the modification. Bonds are judged by distance. A back bond joins two of the starting surface's atoms, other than H and terminal groups, and counts as broken once it's 25% longer or another atom has gone into it. ICOHP (more negative for a stronger covalent bond, and not a bond energy) and the bond order ICOBI come from our DFT code's own, still provisional projection, and compare only between bonds of the same elements. Bader's charges are left out where their basins are in doubt. Löwdin's depend on the projection, and show only trends.", "added_atoms": [{"atoms": "3 Cl, bonded to 2 Ti", "height_over_those_Å": 1.27, "Bader_charge_e": -0.69, "Löwdin_charge_e": -0.41, "Cl–Ti": {"length_Å": 2.5, "range_Å": [2.47, 2.54], "ICOHP_eV": -2.51, "ICOBI": 0.39}}, {"atoms": "3 Cl, bonded to 1 Ti", "height_over_those_Å": 2.21, "Bader_charge_e": -0.55, "Löwdin_charge_e": -0.3, "Cl–Ti": {"length_Å": 2.218, "ICOHP_eV": -4.86, "ICOBI": 1.01}}], "lowest_and_highest_added_atom_over_the_starting_top_Å": [1.18, 2.38], "mean_distance_to_the_nearest_like_added_atom_Å": {"Cl": 3.79}, "the_surface's_atoms": [{"atoms": "7 Ti, bonded to 1 Cl of the added atoms", "rise_Å": 0.1, "Bader_charge_e": [2.29, 2.26], "change_of_Löwdin_charge_e": -0.05, "back_bonds_an_atom": {"before": 5.0, "kept": 4.4, "lost_in_the_exchange": 0.6}, "kept_back_bonds": {"to": "O", "length_Å": [1.92, 1.941], "ICOHP_eV": [-4.93, -4.74], "ICOBI": [0.795, 0.744]}}, {"atoms": "1 Ti, bonded to 2 Cl of the added atoms", "rise_Å": 0.07, "Bader_charge_e": [2.29, 2.19], "change_of_Löwdin_charge_e": -0.12, "back_bonds_an_atom": {"before": 5.0, "kept": 3.0, "lost_in_the_exchange": 2.0}, "kept_back_bonds": {"to": "O", "length_Å": [1.979, 1.795], "ICOHP_eV": [-4.21, -6.5], "ICOBI": [0.643, 1.102]}}], "broken_back_bonds_in_the_cell": 0}, "levels_eV": {"about": "The edges are the highest filled and lowest empty levels on the mesh, from the vacuum over the top face. The whole slab's are often states of its untreated back, so the upper half's take only levels with a third or more of their weight above about the starting slab's middle, and can jump by 1 eV or more as a level crosses that share. They are a thin slab's, which may be surface states, and aren't the bulk's ionisation energy or electron affinity.", "edges": {"r²SCAN+rVV10": {"before": {"whole_slab": [-5.5, -3.78], "upper_half": [-5.5, -3.78]}, "after": {"whole_slab": [-7.2, -5.59], "upper_half": [-7.9, -5.59]}}, "HSE06": {"before": {"whole_slab": [-6.16, -3.3], "upper_half": [-6.16, -3.3]}, "after": {"whole_slab": [-7.96, -5.2], "upper_half": [-8.59, -5.2]}}}, "rise_of_the_vacuum_level_over_the_held_atoms'_potential": {"r²SCAN+rVV10": 1.7, "RPBE": 1.7, "rev-vdW-DF2": 1.55, "HSE06": 1.8}}, "other_structures": {"others_that_r²SCAN+rVV10_relaxed_to_within_0.01_to_0.2_eV_a_cell": 8, "some_with_other_sites_or_bonds (which needn't be the next lowest)": [{"r²SCAN+rVV10_energy_above_this_one_eV_a_cell": 0.01, "added_atoms": "3 Cl bonded to 1 Ti; 1 Cl bonded to 1 Sr and 1 Ti; 1 Cl bonded to 2 Sr and 2 Ti, with at least one of those over 0.6 Å above it; 1 Cl bonded to 2 Ti. Broken bonds of the surface's own: 6. New ones: 3."}]}, "structure": {"about": "Relaxed in r²SCAN+rVV10, in Cartesian Å, and without its 40 deepest atoms.", "cell": [[11.005, 0.0, 0.0], [0.0, 11.005, 0.0], [0.0, 0.0, 27.0]], "added": ["Cl 8.33 2.75 12.16", "Cl 5.46 5.59 12.16", "Cl 2.73 2.71 12.15", "Cl 6.95 9.68 11.01", "Cl 1.54 9.89 10.98", "Cl 1.43 6.74 10.97"], "others": ["Ti 5.45 5.35 9.96", "Ti 8.12 2.75 9.96", "Ti 2.59 2.73 9.94", "Ti 3.05 8.24 9.77", "Ti 8.33 8.06 9.71", "O 9.70 9.64 9.70", "Ti 10.81 0.09 9.70", "O 6.85 1.38 9.69", "O 6.89 4.12 9.69", "Ti 5.42 0.17 9.69", "O 9.68 6.86 9.68", "Ti 10.91 5.31 9.66", "O 4.23 9.59 9.66", "O 4.15 4.14 9.66", "O 6.94 6.93 9.65", "O 1.35 4.13 9.63", "O 4.11 1.35 9.61", "O 9.59 1.38 9.61", "O 1.35 1.43 9.61", "O 9.62 4.11 9.60", "O 4.15 6.87 9.57", "O 2.44 8.30 8.05", "O 5.68 10.87 7.89", "Sr 5.47 2.81 7.89", "O 8.17 8.42 7.88", "O 0.15 5.64 7.88", "O 0.12 10.89 7.87", "Sr 2.81 5.41 7.87", "Sr 8.16 5.41 7.87", "Sr 2.72 0.05 7.84", "Sr 10.99 2.70 7.83", "Sr 8.25 0.05 7.82", "Sr 5.56 8.16 7.81", "O 8.19 2.75 7.79", "O 5.55 5.48 7.79", "O 2.75 2.77 7.78", "Sr 10.91 8.26 7.78", "O 4.09 9.64 6.01", "O 4.10 6.94 5.99", "Ti 8.21 2.72 5.97", "Ti 2.76 2.72 5.96", "O 9.62 6.93 5.96", "O 9.64 4.18 5.95", "Ti 5.49 5.44 5.95", "O 4.16 1.37 5.95", "O 9.66 1.38 5.94", "O 9.62 9.66 5.90", "Ti 0.00 5.45 5.89", "Ti 5.50 10.96 5.89", "O 1.35 4.15 5.88", "Ti 2.71 8.22 5.88", "Ti 8.23 8.22 5.88", "O 6.89 6.90 5.88", "Ti 11.00 10.98 5.88", "O 1.38 1.36 5.87", "O 6.88 1.35 5.87", "O 4.11 4.16 5.86", "O 1.37 9.63 5.85", "O 1.37 6.91 5.85", "O 6.87 4.13 5.84", "O 6.85 9.62 5.82"]}, "beyond_DFT": {"method": "The RPA is exact exchange and the random-phase approximation's correlation on PBEsol's orbitals, in our DFT code, as single points without spin on the r²SCAN+rVV10 structures, and rSE adds renormalised single excitations. The slabs have one shifted k-point, or 2×2 where that needed a large correction, and 10 Å or more of vacuum, and the response a cutoff of 200 eV, with our DFT code's own corrections for the mesh and that cutoff. A 2×2 mesh moved three such energies by at most 2%, and six with large corrections by 1 to 22% (about 0.02 eV at most). 400 eV moved three on Si(100) by about 1%. These values haven't been checked against measurements.", "k_mesh": "1×1", "reaction": "O(surface) + 2 HCl(g) → 2 Cl(surface) + H₂O(g)", "mean_from_the_starting_surface_eV": {"RPA": -1.74, "RPA+rSE": -1.55}, "doubts": ["rSE may overbind on a metal with an empty d shell: against 13 measured adsorptions on TiO₂ it did so by a mean 29% (0.23 eV), where the plain RPA erred by 8%."]}, "run_times": ["r²SCAN+rVV10 relaxation of the starting surface in our DFT code, with other functionals' single points (104 atoms): 1,175 s on 16 vCPUs (Intel Xeon).", "r²SCAN+rVV10 relaxations of a gas in our DFT code, with other functionals' single points, 6 runs (2 to 5 atoms): 93 to 800 s each on 8 vCPUs (AMD EPYC).", "relaxations with the treatment undone, on the learned potential PET-MAD-S (1.6): 247 s on 16 vCPUs (AMD EPYC 9755).", "HSE06 single points in our DFT code, from r²SCAN+rVV10's states, 2 runs (104 to 107 atoms): 51 to 110 s each on one H100.", "basin hopping on the learned potentials PET-MAD-XS and PET-MAD-S (1.6), 2 runs (107 atoms): 1,296 to 1,790 s each on 16 vCPUs (AMD EPYC).", "random changes to structures, with no calculation: 10 s on 4 vCPUs (AMD EPYC).", "relaxations with a learned potential, and not DFT, 4 runs (107 atoms): 3 to 15 s each on one shared H100.", "r²SCAN+rVV10 relaxations of a coverage's candidates in our DFT code, with other functionals' single points (107 atoms): 2,804 s on 16 vCPUs (AMD EPYC).", "r²SCAN+rVV10 relaxations of the surfaces that products leave behind, in our DFT code, with other functionals' single points (104 atoms): 2,514 s on 16 vCPUs (Intel Xeon 6975P-C).", "the RPA on PBEsol's orbitals, in our DFT code, 4 runs (2 to 107 atoms): 12 to 56 s each on one H100."]}